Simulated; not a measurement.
{"formula": "V3O5", "space_group": "P2/c", "property": "lattice thermal conductivity", "of": {"temperature_K": 600}, "method": {"name": "the phonons' Boltzmann equation with three-phonon, four-phonon and isotope scattering but none by spins, and wave-like tunnelling between branches, on forces from r²SCAN+U", "program": "The DFT code, phono3py 4.13 and FourPhonon 1.3, with our own scripts for the force constants", "known_error": "Our test against measurement left out runs that failed such a check."}, "notes": ["The forces are those of the ferromagnetic state that was calculated, at 0 K. Heat that the spins carry is left out, and so is their scattering of phonons. That scattering would lower the lattice's part, above all where the spins are disordered. In our test at 300 K, MnF₂, MnO and MnTe, and NiO and Fe₂O₃ with a U, came out at 0.7 to 1.4 times their measured conductivities, but Cr₂O₃ at 3.4 times.", "An element's sites are numbered in the order in which the structure lists them.", "Wavevectors q are in the reciprocal axes of the conventional cell.", "The remaining notes are on the crystal's structure and ground state.", "In our tests on oxides, the gap in r²SCAN with a U missed measured ones by 0.5 eV on average, and was about as often too wide as too narrow.", "r²SCAN+U can choose the wrong magnetic order, or give one to a crystal that really has none."], "caution": "Some of these results are doubtful; see the notes after them.", "structure": {"cell": {"a": 9.862, "b": 5.083, "c": 6.96, "beta": 109.14}, "sites": [["V", "2a", 0, 0, 0], ["V", "2b", 0.5, 0.5, 0], ["V", "4g", 0.1301, 0.495, 0.4082], ["V", "4g", 0.3662, 0.0032, 0.0916], ["O", "2e", 0, 0.1853, 0.25], ["O", "2f", 0.5, 0.2951, 0.25], ["O", "4g", 0.0781, 0.3413, 0.6357], ["O", "4g", 0.1992, 0.15, 0.0345], ["O", "4g", 0.3142, 0.3404, 0.4777], ["O", "4g", 0.4181, 0.1509, 0.863]], "relaxed_in": "r²SCAN+U (U = 1 eV on V)", "starting_structure": "a measured one from the Crystallography Open Database"}, "values": {"conductivity_W_per_m_K": null}, "ground_state": {"method": "r²SCAN+U", "program": "dft", "energy_above_hull_meV_per_atom": 0, "magnetic_order": "ferromagnetic"}, "notes_on_the_results": {"notes": ["The conductivity isn't settled, since the fitted force constants miss the cubic forces by 27.8%, where the limit is 25%. That is a failure of the fit, which in a magnet or a metal can come of the electrons changing their state as the atoms move.", "The solution itself came to 5.93 W/(m K), as a mean over directions. That and the figures below may be far off, and count as no values. The force constants were fitted to the forces in 70 randomly displaced supercells, with Born charges found by perturbation theory with PBEsol+U, on the crystal as relaxed in that, with a U of 2.4 eV on V.", "By direction, the solution came to 5.57 W/(m K) along a, 6.19 along b and 6.09 along c.", "The heat capacity is 3.71 MJ/(m³ K). In displacements as large as classical thermal motion's, the cubic forces are 23% of the harmonic ones. The strongest bonds set that figure, which says little of a loosely held atom. Over all the modes, most of which carry little heat, the phonons' widths are on average 2.7% of their frequencies. Four-phonon collisions make 5% of the scattering of those that carry the heat.", "Half of the heat is carried by phonons below 96 cm⁻¹, and nine tenths below 229, in a spectrum that reaches 729. Half is carried by free paths of over 22 nm, in modes that hold 0.60% of the heat capacity. Half is carried by phonons that are faster than 4.2 km/s, and half by those that live longer than 4.2 ps. These medians follow whichever modes still carry the heat, so more scattering can raise them.", "By frequency, in steps of 50 cm⁻¹ from zero, the shares of the heat are 17, 38, 24, 8, 4, 3 and 2%, with 3% above 350. By branch, counted from the lowest at each wavevector, the first 6 carry 25, 21, 20, 7, 6 and 2%, and the other 90 together 19%.", "These are the 8 modes with the largest shares of the heat on this mesh of 175 wavevectors, each with its number of equivalent wavevectors, its frequency, speed and lifetime, and their joint share: branch 3 at q = (0, 1/7, 0), ×2, 80 cm⁻¹, 8.4 km/s, 9.9 ps, 4.1%; branch 1 at q = (0, 0, 1/5), ×2, 42 cm⁻¹, 4.5 km/s, 26 ps, 3.0%; branch 3 at q = (1/5, 0, 0), ×2, 62 cm⁻¹, 8.5 km/s, 10 ps, 2.9%; branch 3 at q = (1/5, 0, −1/5), ×2, 87 cm⁻¹, 8.1 km/s, 7.1 ps, 2.6%; branch 4 at q = (1/5, 1/7, 0), ×4, 99 cm⁻¹, 7.5 km/s, 4.9 ps, 2.6%; branch 1 at q = (1/5, 0, 0), ×2, 25 cm⁻¹, 3.5 km/s, 51 ps, 2.4%; branch 3 at q = (0, 0, 1/5), ×2, 85 cm⁻¹, 8.1 km/s, 6.0 ps, 2.2%; branch 2 at q = (1/5, 0, 0), ×2, 32 cm⁻¹, 4.5 km/s, 27 ps, 2.2%. The modes nearest Γ also stand for the longer waves that the mesh misses, so their shares, and those of the lowest frequencies, depend on the mesh.", "It would be 4% higher without four-phonon scattering, the same with one isotope of each element, and the same by relaxation times. Tunnelling between modes gives 17% of it, or 1.0 W/(m K), which is left out of the shares of the heat above. Our own correction for the longest sound waves, which phono3py's mesh samples poorly, gives 14% of the conductivity. In grains of 100 nm, whose walls scatter every phonon, it is 4.70 W/(m K), or 79% as much. That includes 1.0 W/(m K) of tunnelling, which was calculated again with the walls' scattering added to the modes' widths. Of the heat in those grains, tunnelling aside, half is carried below 109 cm⁻¹ and nine tenths below 259, and the lowest three branches carry 58%. With tunnelling, the conductivity within such a grain is 4.34 W/(m K) along a, 4.95 along b and 4.96 along c. Tunnelling isn't calculated again for the mean values without four-phonon scattering and with one isotope of each element, but is held at 1.0 W/(m K).", "By the fitted force constants, the lowest optical mode at Γ is 92 cm⁻¹, moving the atoms mostly along c, with 76% of its kinetic energy on V (24% on V3 and 20% on V4) and 24% on O; and the lowest mode of the waves that double the cell, at q = (1/2, 0, 0), is 61 cm⁻¹, moving the atoms mostly along c, with 68% of its kinetic energy on V (41% on V4 and 26% on V2) and 32% on O (13% on O6). A mode can be low because its atoms are heavy, so these shares needn't show which atom is held most loosely.", "A separate calculation of its harmonic spectrum, by frozen waves, found no imaginary mode at its own wavevectors."]}, "run_times": {"this_property": ["Drawing of randomly displaced supercells: 5 s on 4 vCPUs (AMD EPYC).", "r²SCAN+U single point, 17 runs (spin-polarised): from 2.1 min (160 atoms, 6 k-points) to 27 min (160 atoms, 2×2×2 k-mesh) on 16 vCPUs, summing to 1.9 h.", "r²SCAN+U single point, 14 runs (spin-polarised): from 6 s (96 atoms, 2×2×2 k-mesh) to 12 s (160 atoms, 2×2×2 k-mesh) on one H100 GPU, summing to 2.3 min.", "r²SCAN+U single point, 43 runs (spin-polarised): from 3.2 min (96 atoms, 8 k-points) to 91 min (128 atoms, 4 k-points) on 4 vCPUs, summing to 7.9 h.", "PBEsol+U single point, 2 runs (32 atoms, 36 k-points, spin-polarised): 33 to 38 s each on 4 vCPUs (AMD EPYC).", "PBEsol+U single point (32 atoms, 144 k-points, spin-polarised): 32 s on 16 vCPUs (AMD EPYC).", "PBEsol+U search for the lowest filling of the orbitals (32 atoms, 8 k-points, spin-polarised, light settings): 3.2 min on 4 vCPUs (AMD EPYC).", "PBEsol+U relaxation, 2 runs (32 atoms, spin-polarised): 28 s (120 k-points, 2 steps) and 61 s (60 k-points, 11 steps) on 16 vCPUs (AMD EPYC).", "PBEsol+U single point with band energies, 3 runs (32 atoms, 120 k-points, spin-polarised): from 24 s (bands at 10 k-points) to 61 s (bands at 132 k-points) on 16 vCPUs (AMD EPYC), summing to 2.1 min.", "PBEsol+U DFPT permittivity and Born charges with their ground state (32 atoms, 120 k-points, further k-points of its own for the field's response, spin-polarised): 3.4 min on 16 vCPUs (AMD EPYC).", "phono3py and FourPhonon, phonon Boltzmann transport with three-phonon scattering and randomly sampled four-phonon processes, after a fit of force constants to given forces (32 atoms, 175 three-phonon q-points): 11 min on 16 vCPUs (Intel Xeon).", "Together these used 67 vCPU-hours and 2.3 min of an H100."]}}